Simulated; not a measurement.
{"formula": "Ag2PtCl6", "space_group": "R-3", "property": "spin–orbit splittings at the band edges", "method": {"name": "r²SCAN with spin–orbit coupling", "program": "dft", "known_error": "In our tests on 11 semiconductors with no atom heavier than tellurium, r²SCAN's split-off energies were typically 5% under the measured ones (in Carrier and Wei, arXiv:cond-mat/0403409), while its gaps are usually too narrow, and its spin splittings have had only one test against measurement (Sakano et al., arXiv:1205.3005)."}, "notes": ["The bands, and so the gap, were made self-consistent with spin–orbit coupling, with no atom moved.", "The crystal has an inversion, which with time reversal keeps every level twofold, so no band's spins are split.", "Coordinates of k are in the reciprocal axes of the conventional cell.", "The remaining notes are on the crystal's structure and ground state.", "r²SCAN+rVV10 puts Cu's and Ag's filled d levels too high, so such a compound's gap is typically 1 to 2 eV too narrow, and can close."], "structure": {"cell": {"a": 6.539, "c": 16.133}, "sites": [["Ag", "6c", 0, 0, 0.2823], ["Pt", "3a", 0, 0, 0], ["Cl", "18f", 0.0448, 0.3124, 0.0826]], "relaxed_in": "r²SCAN+rVV10", "starting_structure": "a calculated one, made by putting other elements into a structure from the Materials Project or the Crystallography Open Database and relaxing it with the learned potential PET-OMat"}, "values": {"r²SCAN_gap_without_the_coupling_eV": 1.71, "r²SCAN_gap_with_the_coupling_eV": 1.69, "valence_top_at": "near k = (0, 0, 0.25)", "conduction_bottom_at": "zone-boundary point k = (0, 0.5, 1)", "valence_spin_splitting_meV": 0, "valence_spin_splitting_coefficient_α_eV_Å": 0, "conduction_spin_splitting_meV": 0, "conduction_spin_splitting_coefficient_α_eV_Å": 0}, "ground_state": {"method": "r²SCAN+rVV10", "program": "dft", "energy_above_hull_meV_per_atom": 0, "magnetic_order": "none"}, "notes_on_the_results": {"notes": ["Without the coupling, neither edge is a threefold level that lies clear of the other bands, so no split-off energy is given."]}, "run_times": {"this_property": ["r²SCAN single point, 2 runs (9 atoms): 10 s (4×4×4 k-mesh) and 16 s (6×6×6 k-mesh) on 4 vCPUs (Intel Xeon).", "r²SCAN single point with band energies, 2 runs (9 atoms, 4×4×4 k-mesh): 5 s (bands at 14 k-points) and 17 s (bands at 69 k-points) on 4 vCPUs (Intel Xeon).", "r²SCAN+SOC single point with band energies (9 atoms, 4×4×4 k-mesh, with a search for the band edges over many further k-points): 13 s on 16 vCPUs (Intel Xeon).", "Together these used 6.7 vCPU-minutes."]}}